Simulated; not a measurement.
{"formula": "Zr4AuGeC2", "space_group": "P-6m2", "property": "Bader charges", "method": {"name": "r²SCAN, with Bader's analysis of the density", "program": "our DFT code", "known_error": "In our tests on over 100 crystals, our DFT code's and VASP's mean charges of an element differed by 0.01 e in the median, and by about 0.3 e at most, in perchlorates, where our DFT code's match a calculation with all the electrons."}, "notes": ["Sites are numbered by element in the order of the structure's list, and are given only where an element's atoms differ by 0.05 e or more.", "A Bader charge is not an oxidation state: in a salt it's usually smaller, and in an alloy it also counts how the atoms share the space.", "Our own script averages the atoms' charges, and gives any maximum of the density on a bond between two like atoms of a non-metal or metalloid to those atoms.", "Electrons between the atoms, as in an electride, count as an atom's unless the density has a maximum there.", "The values leave out spin–orbit coupling."], "structure": {"cell": {"a": 3.342, "c": 13.889}, "sites": [["Zr", "2g", 0, 0, 0.3452], ["Zr", "2h", "1/3", "2/3", 0.1608], ["Au", "1a", 0, 0, 0], ["Ge", "1d", "1/3", "2/3", 0.5], ["C", "2i", "2/3", "1/3", 0.254]], "relaxed_in": "r²SCAN", "starting_structure": "a calculated one from the Open Quantum Materials Database"}, "values": {"mean_charges_e": {"Zr": 1.71, "Au": -1.33, "Ge": -1.18, "C": -2.17}, "charges_of_unlike_sites_e": {"Zr1": 1.68, "Zr2": 1.74}, "mean_basin_volumes_Å3": {"Zr": 13.5, "Au": 26.6, "Ge": 24.5, "C": 14.7}}, "ground_state": {"method": "r²SCAN", "program": "our DFT code", "energy_above_hull_meV_per_atom": 77, "magnetic_order": "none"}, "run_times": {"this_property": ["Our DFT code, r²SCAN single point with Bader charges (8 atoms, 900 k-points): 22 s on 4 vCPUs (AMD EPYC)."]}}